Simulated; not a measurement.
{"property": "core-level binding energies and their shifts (XPS)", "surface": "bare NiSi(010), in the setting Pnma, whose b is the shortest axis", "species": "SiH2Cl2 (dichlorosilane), after a reaction on the surface. It is split into ClH2Si (bonded to the surface's Ni and Si) and Cl (bonded to the surface's Si). Within the adsorbate 1 Si–Cl bond opened.", "structure_from": "r²SCAN+rVV10 in our DFT code relaxed it, after a search with a learned potential. That search was for the whole adsorbate and met this product on the way, so other products may lie lower, and the barrier to it wasn't calculated. In that functional it lies at -1.96 eV from the clean slab and the free adsorbate.", "series": ["Core levels of the products of the adsorption of the chlorosilanes on bare NiSi(010), in the setting Pnma, whose b is the shortest axis, changing the number of Cl", "Core levels of the products of the adsorption of the disubstituted silanes, SiH2X2, on bare NiSi(010), in the setting Pnma, whose b is the shortest axis, changing the group X", "Core levels of the products of the adsorption of SiH2Cl2 on bare silicides and aluminides, changing the compound"], "slab": "The slab was cut from the bulk crystal, with 5 atomic layers. The lowest 2 are held at the bulk's places. Here its cell has 40 Ni, 41 Si, 2 H and 2 Cl in all, on 1.13 nm², which makes 0.89 of the added species per nm². This five-layer slab takes a (1×2) distortion of up to 0.5 Å, which is calculated and not a measured one, and an adsorbate can change it. The clean face is metastable, as a rearranged form of a slab of 80 atoms lies about 0.1 eV lower in r²SCAN+rVV10.", "definition": "A binding energy is the energy that takes one electron out of that atom's core shell, with the other electrons relaxed and the nuclei held, as in the main line of an X-ray photoelectron spectrum (XPS). It counts from the Fermi level. For a shift from a gas, the clean face's work function is added. A shift is this line less the other, so that a positive one is a higher binding energy. Its initial-state part is the change in the depth of the shell's Kohn–Sham level without a hole, and its final-state part is the rest, which is negative where the hole is better screened. Satellites, multiplets and vibrations are left out.", "method": "Plane-wave PAW DFT in VASP 6.6.1, in r²SCAN, RPBE and PBEsol, all on that one structure, with a cutoff of 450 eV, real-space projectors, Gaussian smearing of 0.15 eV, a shifted 3×3 mesh, and the Coulomb kernel cut off across the vacuum. The PAW files are Ni, Si_GW, H and Cl_GW. Each energy is the difference of two self-consistent total energies, with and without the hole (ΔSCF). The hole is spherical and has no spin, and the rest of the core is frozen. The runs have no spin. The electron goes to the Fermi level. Our own classical correction, for a charge and its mirror image with the calculated dipole, takes out the repulsion of the hole's periodic images. Charges are Bader's, from critic2, and count the hole's own. They're only a rough guide to a shift, since a hole makes its atom's basin swell, and the border between two atoms of one element moves easily. So a species' gain of Bader electrons overstates what the hole draws from the slab, most of all where its atom is bonded to the surface. A bond here is a distance within about 0.4 Å of the sum of two covalent radii. For H that is 0.3 Å, so a line's fragment may be named without an H that bridges to the surface.", "scale": "The calculation gives only differences, so each functional is made to match one measured line of each element, which no shift depends on: Si 2p3/2 at 107.1 eV in SiH4 gas (our estimate from the 107.3 eV that Ozaki et al., 2016 give for Si 2p, which we take for the doublet's centre); Cl 2p3/2 at 207.39 eV in HCl gas (as given by Beach, 1985); Ni 2p3/2 at 852.8 eV from the Fermi level in NiAl (as given by Hsu et al., 1988).", "known_errors": "Our lab check was on faces of metals, clean and with atoms or small molecules. r²SCAN missed 19 measured shifts of the substrate's own top atoms by 0.07 eV on average, or 20% of their mean size (RPBE by 0.06 eV and PBEsol by 0.06 eV), and by 0.1 at most, and had the right sign in 15 of the 15 of 0.2 eV or more. It missed 34 binding energies by 0.20 eV on average, or 0.05% (RPBE by 0.26 eV and PBEsol by 0.27 eV), and by 0.7 at most. In a change of those from one species or surface to another it missed by 0.29 eV, or 23% of the changes' mean size. That met our own marks. It had no case like this one, with such a species on this sort of substrate, so these values' errors may be larger. The scale of Ni is set in a metallic crystal, and carries over to other materials less well. On such scales r²SCAN's binding energies of gases were off from measurements by -0.1 to +0.1 eV for Sn, -1.2 to -0.3 eV for Ti, -1.1 to -0.3 eV for Cr, +0.3 to +0.4 eV for Fe and +0.2 to +0.9 eV for Co (at most 0.3%), and no other element was tested. A distance between such a line and another element's has that error too, and shifts between like compounds should be surer. On the molecules by which we chose the PAW files, r²SCAN's shifts differed on average from those of all-electron PySCF, whose whole core relaxes, by 0.18 eV for Si (7%; 6 molecules; 0.11 eV in the final-state part alone), 0.09 eV for Cl (3%; 7 molecules; 0.03 eV in the final-state part alone) and 0.08 eV for Ni (8%; 3 molecules; 0.23 eV in the final-state part alone). In tests on Al, Cu or Ru, a line moved by 0.02 eV on average and 0.07 at most with the holes twice as far apart, at the same coverage (6 holes, in PBEsol); by 0.01 eV on average and 0.02 at most with a finer k-mesh (6 holes, in PBEsol); by 0.04 eV on average and 0.14 at most with a cutoff of 600 eV and exact projectors (6 holes, in r²SCAN). At the top of a tall species the holes' distance moved one by 0.11 eV. No thicker slab of a metal was tested. No shift of a surface species from a free molecule was checked against measurements, and such a one also has the error of the face's vacuum level. The lines are for this coverage, and include the field of the species in the other cells. In three PBEsol tests outside metals, a quarter of the coverage moved a line by 0.14 to 0.37 eV, or 14 to 27% of the species' change to the vacuum level. A line also depends on its structure: bonds 0.02 Å shorter moved one molecule's Hf 4f by 0.22 eV.", "substrate": {"about": "Its own lines are of a hole in a supercell of 96 atoms of the bulk crystal, at the slab's calculated lattice. The scales' crystals have lattices of their own, so even a pure metal's line can differ a little from the one that sets its scale.", "binding_energy_eV": {"Ni 2p3/2": {"r²SCAN": 853.74, "RPBE": 853.68, "PBEsol": 853.66}, "Si 2p3/2": {"r²SCAN": 99.57, "RPBE": 99.68, "PBEsol": 99.77}}, "clean_face's_work_function_eV": {"r²SCAN": 4.72, "RPBE": 4.54, "PBEsol": 4.73}, "work_function_with_the_species_in_r²SCAN_eV": 4.77}, "lines": [{"line": "Si 2p3/2", "atom": "Si1", "which_is": "Si in ClH2Si, bonded to 2 H and Cl, and to Si of the surface", "atoms_like_it_with_itself": 1, "bond_lengths_ang": {"H": [1.48, 1.48], "Cl": [2.15], "surface Si": [2.32]}, "height_over_the_clean_face's_outermost_heavy_atom_ang": 2.4, "binding_energy_eV": {"r²SCAN": 100.69, "RPBE": 100.67, "PBEsol": 100.66}, "shifts": [{"from": "the substrate's own line", "eV": {"r²SCAN": 1.13, "RPBE": 1.0, "PBEsol": 0.9}, "initial-state_part_in_r²SCAN_eV": 0.08, "final-state_part_in_r²SCAN_eV": 1.05}, {"from": "free SiH2Cl2's Si bonded to 2 H and 2 Cl", "eV": {"r²SCAN": -3.43, "RPBE": -3.48, "PBEsol": -3.34}, "initial-state_part_in_r²SCAN_eV": -0.73, "final-state_part_in_r²SCAN_eV": -2.7}], "in_r²SCAN": {"bader_charge_without_and_with_the_hole_e": [1.75, 0.91], "species'_gain_of_bader_electrons_with_the_hole": 0.88, "correction_for_the_hole's_images_already_included_eV": -0.03}}, {"line": "Cl 2p3/2", "atom": "Cl2", "which_is": "Cl, bonded to Si of the surface", "atoms_like_it_with_itself": 1, "bond_lengths_ang": {"surface Si": [2.11]}, "height_over_the_clean_face's_outermost_heavy_atom_ang": 2.0, "binding_energy_eV": {"r²SCAN": 198.77, "RPBE": 198.76, "PBEsol": 198.78}, "shifts": [{"from": "free SiH2Cl2's Cl bonded to Si", "eV": {"r²SCAN": -2.97, "RPBE": -3.08, "PBEsol": -2.94}, "initial-state_part_in_r²SCAN_eV": -0.12, "final-state_part_in_r²SCAN_eV": -2.85}], "in_r²SCAN": {"bader_charge_without_and_with_the_hole_e": [-0.76, -0.09], "species'_gain_of_bader_electrons_with_the_hole": 0.47, "correction_for_the_hole's_images_already_included_eV": -0.02}}, {"line": "Cl 2p3/2", "atom": "Cl3", "which_is": "Cl in ClH2Si, bonded to Si, and to Ni of the surface", "atoms_like_it_with_itself": 1, "bond_lengths_ang": {"Si": [2.15], "surface Ni": [2.45]}, "height_over_the_clean_face's_outermost_heavy_atom_ang": 2.5, "binding_energy_eV": {"r²SCAN": 199.45, "RPBE": 199.46, "PBEsol": 199.45}, "shifts": [{"from": "free SiH2Cl2's Cl bonded to Si", "eV": {"r²SCAN": -2.28, "RPBE": -2.38, "PBEsol": -2.27}, "initial-state_part_in_r²SCAN_eV": 0.33, "final-state_part_in_r²SCAN_eV": -2.61}], "in_r²SCAN": {"bader_charge_without_and_with_the_hole_e": [-0.72, -0.07], "species'_gain_of_bader_electrons_with_the_hole": 0.65, "correction_for_the_hole's_images_already_included_eV": -0.05}}, {"line": "Ni 2p3/2", "atom": "Ni4", "which_is": "surface Ni bonded to 4 Si, and to Cl of the species", "atoms_like_it_with_itself": 1, "bond_lengths_ang": {"Si": [2.22, 2.28, 2.33, 2.35], "species Cl": [2.45]}, "height_over_the_clean_face's_outermost_heavy_atom_ang": 0.2, "binding_energy_eV": {"r²SCAN": 852.81, "RPBE": 852.77, "PBEsol": 852.77}, "shifts": [{"from": "the substrate's own line", "eV": {"r²SCAN": -0.93, "RPBE": -0.91, "PBEsol": -0.89}, "initial-state_part_in_r²SCAN_eV": -0.93, "final-state_part_in_r²SCAN_eV": 0.0}], "in_r²SCAN": {"bader_charge_without_and_with_the_hole_e": [-0.37, 0.01], "correction_for_the_hole's_images_already_included_eV": 0.0}}, {"line": "Si 2p3/2", "atom": "Si5", "which_is": "surface Si bonded to 4 Ni and Si, and to Cl of the species", "atoms_like_it_with_itself": 1, "bond_lengths_ang": {"Ni": [2.26, 2.36, 2.41, 2.44], "Si": [2.48], "species Cl": [2.11]}, "height_over_the_clean_face's_outermost_heavy_atom_ang": 0.1, "binding_energy_eV": {"r²SCAN": 99.87, "RPBE": 99.92, "PBEsol": 100.03}, "shifts": [{"from": "the substrate's own line", "eV": {"r²SCAN": 0.3, "RPBE": 0.25, "PBEsol": 0.26}, "initial-state_part_in_r²SCAN_eV": 0.22, "final-state_part_in_r²SCAN_eV": 0.08}], "in_r²SCAN": {"bader_charge_without_and_with_the_hole_e": [0.84, 0.07], "correction_for_the_hole's_images_already_included_eV": 0.0}}, {"line": "Si 2p3/2", "atom": "Si6", "which_is": "surface Si bonded to 4 Ni and Si, and to Si of the species", "atoms_like_it_with_itself": 1, "bond_lengths_ang": {"Ni": [2.33, 2.38, 2.38, 2.43], "Si": [2.45], "species Si": [2.32]}, "height_over_the_clean_face's_outermost_heavy_atom_ang": 0.1, "binding_energy_eV": {"r²SCAN": 99.14, "RPBE": 99.26, "PBEsol": 99.37}, "shifts": [{"from": "the substrate's own line", "eV": {"r²SCAN": -0.43, "RPBE": -0.42, "PBEsol": -0.39}, "initial-state_part_in_r²SCAN_eV": -0.46, "final-state_part_in_r²SCAN_eV": 0.03}], "in_r²SCAN": {"bader_charge_without_and_with_the_hole_e": [0.38, -0.82], "correction_for_the_hole's_images_already_included_eV": 0.0}}], "agreement_of_the_functionals": {"shifts_whose_sign_they_agree_on": 7, "shifts_whose_sign_they_disagree_on": 0, "their_mean_span": "0.11 eV, or 7% of the shifts' mean size"}, "clean_face's_top_atoms'_binding_energies_in_r²SCAN_eV": ["Si bonded to 4 Ni and Si, 0.0 Å deep: 98.99", "Ni bonded to 4 Si, 0.0 Å deep: 852.90", "Si bonded to 5 Ni, 0.0 Å deep: 99.49", "Ni bonded to 5 Si, 0.1 Å deep: 852.82", "Ni bonded to 6 Si, 1.4 Å deep: 853.49", "Si bonded to 6 Ni and Si, 1.7 Å deep: 99.35", "Ni bonded to 6 Si, 2.0 Å deep: 853.55"], "structure": {"about": "In Å, with z along the outward normal. The atoms with lines are numbered, and the rest of the species and the slab's nearest atoms follow.", "cell_ang": [[10.179, 0.0, 0.0], [0.0, 11.095, 0.0], [0.0, 0.0, 20.0]], "atoms": ["Si1 0.00 0.00 0.00", "Cl2 2.88 1.60 -0.32", "Cl3 -1.81 -1.15 0.13", "Ni4 -1.61 -1.89 -2.20", "Si5 2.59 2.33 -2.28", "Si6 0.09 -0.29 -2.30", "H -0.34 1.32 0.59", "H 0.96 -0.73 0.86", "Si -0.68 -2.75 -4.03", "Ni 0.91 3.84 -2.40", "Si -2.99 -0.98 -3.76", "Si -2.36 -4.10 -2.42", "Ni 1.05 1.32 -3.76", "Ni -1.49 0.73 -3.74", "Ni 3.48 4.56 -2.51", "Ni 0.96 -2.56 -2.51", "Ni 3.58 0.70 -3.80", "Si 1.93 -0.90 -3.80", "Si 4.49 2.90 -3.77", "Ni -4.13 -2.58 -2.50", "Si 1.89 4.80 -4.09", "Si 0.10 0.19 -5.57", "Si 2.65 1.82 -5.58", "Ni -1.58 -1.33 -5.63", "Si -0.57 2.94 -3.83"]}, "run_times": ["the ground state of a slab in VASP, in PBEsol and then RPBE and then r²SCAN (85 atoms): 1,992 s on 16 vCPUs (AMD EPYC).", "a core hole of a slab in VASP, in PBEsol and then RPBE and then r²SCAN, 6 runs (85 atoms): 1,162 to 2,077 s each on 16 vCPUs (AMD EPYC, Intel Xeon)."]}